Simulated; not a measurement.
{"reaction": "SnHCl3 → SnCl3 + H", "what": "Loss of H from trichlorohydridotin as a radical, in the gas", "about": "Each species is calculated as one uncharged molecule in vacuum, in its lowest form found, whatever its form in a real solid, liquid or vapour. Molecules are chosen to fill series, and some have never been made.", "series": ["Loss of H from MHCl3 as a radical, in the gas", "Loss of X from SnCl3X as a radical, in the gas", "Loss of H from SnHZ3 as a radical, in the gas", "Loss of H from SnHₙCl₄₋ₙ as a radical, in the gas"], "method": {"program": "The DFT code, in Gaussian basis sets, with all electrons and scalar relativity (X2C).", "structures": "Shapes, conformers and spins were searched with the learned potential OrbMol-v2. The lowest few of each spin were then relaxed in PBE0-D3(BJ), which also gave the harmonic vibrations. That used x2c-TZVPPall on C and H, and the energies' basis on other atoms.", "energies": "Single points on those structures, each with a search for lower electronic states, in x2c-TZVPPall (quadruple zeta from K on) with added diffuse functions, and with no counterpoise correction. Open shells are unrestricted, and so is a singlet where that lowers it. Each species has the spin that is lowest in ωB97M-V, which is the main method. ωB97M(2) is a double hybrid.", "CCSD(T)": "On restricted Hartree–Fock orbitals, in x2c-TZVPPall, plus MP2's change on going to x2c-QZVPPall with added diffuse functions. Hf to Hg instead have cc-pwCVTZ-PP and cc-pwCVQZ-PP, with core potentials. The valence is correlated, with any shells just under it, and the rest is frozen. It isn't extrapolated to a complete basis.", "thermal_terms": "An ideal gas at 1 bar, of rigid rotors with PBE0-D3(BJ)'s unscaled harmonic vibrations. The entropy of modes under about 100 cm⁻¹ is damped by Grimme's formula. Only one conformer counts, so entropies and free energies of floppy molecules are rough. All the methods share these terms, and the spin–orbit shift.", "charges_and_bond_orders": "Intrinsic charges and spin populations come from the DFT code's own form of intrinsic atomic orbitals, and bond orders are Wiberg–Mayer indices in similar orbitals.", "spin_orbit_coupling": "Its shift is that of self-consistent two-component PBE0, in a triple-zeta basis with spin–orbit core potentials on heavy atoms. A light degenerate radical has its first-order lowering instead, and a free F, Cl or Br atom has its hydride's shift plus that lowering (an atom's from the DFT code's built-in PBE atom)."}, "check_against_measurements": "On 36 measured main-group bond enthalpies (nearly all to H, halogens or alkyls, and none of them to Ga or In), ωB97M-V is off by a mean of 10 kJ/mol (3.1%), and passes the marks that were set beforehand. Its changes between like molecules are 18% off, and 40 of the 40 clear ones have the right sign. The other methods' mean errors are PBE0-D3(BJ) 4.7% on 39, r²SCAN-D4 5.4% on 39, ωB97M(2) 3.3%, CCSD(T) 3.3% on 38. Cases that the two ωB97M functionals were probably fitted to don't count for those.", "check_of_the_search": "Of 139 random reactions that were searched again, with 2.5 times the effort and other random starts, 0 of 263 species and 2 of 32 saddles came out over 4 kJ/mol lower. The largest fall in a barrier was 41 kJ/mol (13%). The reaction enthalpies moved by a mean of 0.1 kJ/mol (0.04%). That leaves out 1 whose repeat hadn't ended.", "products_less_reactants": {"enthalpy_at_298_K_kJ_per_mol": {"ωB97M-V": 292.2, "PBE0-D3(BJ)": 277.4, "r²SCAN-D4": 275.9, "ωB97M(2)": 296.1, "CCSD(T)": 296.7}, "agreement": "The 5 values agree on its sign. They span 21 kJ/mol, or 7% of ωB97M-V's.", "its_parts_kJ_per_mol": {"ωB97M-V electronic energy": 305.8, "spin–orbit shift": 0.0, "PBE0-D3(BJ) zero-point energy": -19.2, "heating to 298 K": 5.6}, "PBE0-D3(BJ)_entropy_at_298_K_J_per_mol_K": 119, "ωB97M-V_Gibbs_energy_at_1_bar_kJ_per_mol": {"298 K": 257, "500 K": 232, "700 K": 208}, "D3(BJ)_dispersion's_part_of_PBE0's_value_kJ_per_mol": 1.6}, "the_broken_bond_in_PBE0-D3(BJ)": {"ligand": "H", "distances_Å": {"Sn–H": 1.694}, "bond_order": 0.86, "relaxed_force_constant_N_per_m": 234, "ligand's_intrinsic_charge_e": -0.12, "ligand's_Bader_charge_e": -0.26, "electronic_energy_to_part_the_unrelaxed_fragments_kJ_per_mol": 291, "their_relaxation_afterwards_kJ_per_mol": {"the rest": -2, "the ligand": 0}}, "ceilings_on_the_rate": {"method": "A rough ceiling, as no path was searched: the equilibrium constant, times the rate at which the two products would rejoin if every collision of hard spheres 5 Å across did so, and at most kT/h. A barrier to rejoining, a change of spin or the need to line up makes the real rate lower, perhaps by powers of ten. It's the forward rate alone, in the high-pressure limit, so a small molecule at a reactor's pressure can be far slower, and a surface far faster. The rates aren't checked against measurements, and an error of 10 kJ/mol changes one 8-fold at 300 °C. The methods share their entropies, whose error can be tenfold too, and isn't in the spread.", "200 °C": {"log10_of_the_rate_per_s": {"ωB97M-V": -15.4, "PBE0-D3(BJ)": -13.8, "r²SCAN-D4": -13.7, "ωB97M(2)": -15.9, "CCSD(T)": -15.9}, "spread_across_methods_in_powers_of_ten": 2.3, "in_ωB97M-V": {"set_by": "the products' parting", "ΔH_kJ_per_mol": 294, "log10_of_the_prefactor_of_exp(−ΔH/RT)_per_s": 17.0}}, "300 °C": {"log10_of_the_rate_per_s": {"ωB97M-V": -9.8, "PBE0-D3(BJ)": -8.5, "r²SCAN-D4": -8.4, "ωB97M(2)": -10.2, "CCSD(T)": -10.3}, "spread_across_methods_in_powers_of_ten": 1.9, "in_ωB97M-V": {"set_by": "the products' parting", "ΔH_kJ_per_mol": 294, "log10_of_the_prefactor_of_exp(−ΔH/RT)_per_s": 17.0}}, "400 °C": {"log10_of_the_rate_per_s": {"ωB97M-V": -5.9, "PBE0-D3(BJ)": -4.7, "r²SCAN-D4": -4.6, "ωB97M(2)": -6.2, "CCSD(T)": -6.2}, "spread_across_methods_in_powers_of_ten": 1.6, "in_ωB97M-V": {"set_by": "the products' parting", "ΔH_kJ_per_mol": 295, "log10_of_the_prefactor_of_exp(−ΔH/RT)_per_s": 17.0}}}, "species": [{"species": "SnHCl3", "name": "trichlorohydridotin", "formula": "HCl3Sn", "spin": "singlet", "starts_relaxed": {"by the learned potential": 16, "by DFT, until clearly higher": 3}, "in_PBE0-D3(BJ)": {"bonds_to_the_centre": [{"ligand": "H", "count": 1, "distances_Å": {"Sn–H": 1.694}, "bond_order": 0.86, "relaxed_force_constant_N_per_m": 234, "ligand's_intrinsic_charge_e": -0.12}, {"ligand": "Cl", "count": 3, "distances_Å": {"Sn–Cl": 2.302}, "bond_order": 0.85, "relaxed_force_constant_N_per_m": 241, "ligand's_intrinsic_charge_e": -0.35}], "angles_degrees": {"Cl–Sn–Cl": [107], "Cl–Sn–H": [112]}, "centre's_charge_e": {"intrinsic": 1.18, "Bader": 1.91}, "dipole_moment_D": 2.01, "highest_filled_level_eV": -9.43, "orbital_gap_eV": 7.14, "zero_point_energy_kJ_per_mol": 27.5, "entropy_at_298_K_J_per_mol_K": 344, "strongest_harmonic_infrared_bands_[cm⁻¹,km/mol]": [[130, 10], [379, 12], [391, 166], [550, 106], [1995, 54]], "atoms_Å": "Sn 0.000 0.000 0.000; H 0.403 -1.642 0.093; Cl 0.072 0.768 -2.169; Cl 1.448 1.296 1.235; Cl -2.123 0.397 0.797"}}, {"species": "SnCl3", "name": "tin trichloride", "formula": "Cl3Sn", "spin": "doublet", "⟨S²⟩_in_ωB97M-V": 0.755, "starts_relaxed": {"by the learned potential": 16, "by DFT, until clearly higher": 3}, "in_PBE0-D3(BJ)": {"bonds_to_the_centre": [{"ligand": "Cl", "count": 3, "distances_Å": {"Sn–Cl": 2.331}, "bond_order": 0.89, "relaxed_force_constant_N_per_m": 207, "ligand's_intrinsic_charge_e": -0.33}], "angles_degrees": {"Cl–Sn–Cl": [108]}, "centre's_charge_e": {"intrinsic": 1.0, "Bader": 1.58}, "centre's_intrinsic_spin_population": 0.59, "dipole_moment_D": 1.97, "highest_filled_level_eV": -7.72, "orbital_gap_eV": 2.65, "zero_point_energy_kJ_per_mol": 8.3, "entropy_at_298_K_J_per_mol_K": 348, "strongest_harmonic_infrared_bands_[cm⁻¹,km/mol]": [[118, 6], [345, 10], [366, 146]], "atoms_Å": "Sn 0.000 0.000 0.000; Cl -1.473 1.237 1.317; Cl 0.089 1.012 -2.099; Cl 2.119 0.175 0.958"}}, {"species": "H", "name": "hydrogen atom", "formula": "H", "smiles": "[H]", "spin": "doublet", "⟨S²⟩_in_ωB97M-V": 0.75}], "run_times": ["search over shapes, conformers and spins, with the learned potential OrbMol-v2, 2 runs (4 to 5 atoms): 15 to 23 s each on 4 vCPUs (AMD EPYC).", "PBE0-D3(BJ) relaxations and vibrations, in the DFT code, 3 runs (1 to 5 atoms): 4 to 277 s each on 4 vCPUs (AMD EPYC, Intel Xeon).", "single points in four functionals, with PBE0's charges and bond orders, in the DFT code, 3 runs (1 to 5 atoms): 7 to 54 s each on 4 vCPUs (AMD EPYC, Intel Xeon).", "PBE0 single points without and with spin–orbit coupling, in the DFT code, 3 runs (1 to 5 atoms): 3 to 43 s each on 4 vCPUs (AMD EPYC).", "CCSD(T) in a triple-zeta basis, and MP2 in a quadruple-zeta one, in the DFT code, 2 runs (4 to 5 atoms): 21 to 57 s each on 8 vCPUs (AMD EPYC).", "CCSD(T) in a triple-zeta basis, and MP2 in a quadruple-zeta one, in the DFT code (1 atoms): 2 s on 4 vCPUs (AMD EPYC).", "PBE0-D3(BJ) single points of the two unrelaxed fragments, in the DFT code (4 atoms): 4 s on 4 vCPUs (AMD EPYC)."]}